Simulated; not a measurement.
{"formula": "Li3Al2CrO6", "space_group": "C2/m", "property": "magnetic ground state among collinear orders", "method": {"name": "r²SCAN+U (U = 1 eV on Cr)", "program": "dft", "known_error": "On oxides and halides with a U in our tests, it told rightly whether a magnet has a net moment or is an antiferromagnet in 158 of 184, missed measured ordered moments by 0.3 μB on average, and gave an order to 10 of 11 that really have none. Its competing phases and elements may have used any of our builds. Put on one zero, their energies agreed within 0.13 meV per atom in nine of ten, but about one magnetic run in fifty ended in another state."}, "notes": ["The moments are spins alone, and a site's is that within a sphere whose radius is about 0.4 of its atom's shortest bond.", "In our tests on oxides, the gap in r²SCAN with a U missed measured ones by 0.5 eV on average, and was about as often too wide as too narrow."], "caution": "Some of these results are doubtful; see the notes after them.", "structure": {"cell": {"a": 4.916, "b": 8.518, "c": 5.014, "beta": 109.07}, "sites": [["Li", "2a", 0, 0, 0], ["Li", "4g", 0, 0.3327, 0], ["Al", "4h", 0, 0.1667, 0.5], ["Cr", "2d", 0, 0.5, 0.5], ["O", "4i", 0.2282, 0, 0.719], ["O", "8j", 0.2451, 0.3277, 0.718]], "relaxed_in": "r²SCAN+U (U = 1 eV on Cr)", "starting_structure": "a calculated one from the Materials Project"}, "values": {"magnetic_order": "antiferromagnetic", "kind_of_order_is_decided_in_this_method": true, "net_moment_μB_per_formula_unit": 0.0, "site_moments_μB": {"Cr": [2.42, -2.42]}, "list_of_orders": [{"order": "the ground state's order (spins opposed in 2/3 of the Cr–Cr pairs at 4.92 Å, all at 5.01 Å and all at 5.76 Å)", "energy_meV_per_magnetic_atom": -2.2}, {"order": "spins opposed in 2/3 of the Cr–Cr pairs at 4.92 Å, none at 5.01 Å and all at 5.76 Å", "energy_meV_per_magnetic_atom": -2.1}, {"order": "spins opposed in 2/3 of the Cr–Cr pairs at 4.92 Å, all at 5.01 Å and none at 5.76 Å", "energy_meV_per_magnetic_atom": -2.0}, {"order": "spins opposed in 2/3 of the Cr–Cr pairs at 4.92 Å, none at 5.01 Å and none at 5.76 Å", "energy_meV_per_magnetic_atom": -1.9}, {"order": "parallel spins", "energy_meV_per_magnetic_atom": 0}]}, "ground_state": {"method": "r²SCAN+U", "program": "dft", "energy_above_hull_meV_per_atom": 6}, "notes_on_the_results": {"notes": ["By their coarse meshes of k-points, the list's energies can be several meV off.", "Spins are opposed in 2/3 of the Cr–Cr pairs at 4.92 Å and in all at 5.01 Å.", "This is the lowest state found from seven collinear starts. The list's distances and energies, per Cr, are from rougher runs with fewer k-points, on the structure relaxed from parallel spins. With the full k-points, and relaxed only where that promised a gain, this state lies 2.2 meV per Cr below parallel spins. Relaxing this order promised next to no gain, so its structure is the one to which the parallel start relaxed. The list leaves out further states, from −0.5 up."]}}